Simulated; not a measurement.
{"formula": "RbGe2Cl5", "space_group": "Cmcm", "property": "band gap", "method": {"name": "HSE06, without phonons or spin–orbit coupling, but for the values that name the coupling", "program": "dft", "known_error": "In our tests on 31 oxides and halides of Zn, Cd, Ga, In, Ge, Sn or Sb, HSE06's gap was nearly always narrower than the measured one, by 0.55 eV on average."}, "notes": ["HSE06's band edges were sought on its k-mesh, at points where the ground state's bands lie at or near their edges, and where its own levels pointed to a narrower gap. So a place that symmetry doesn't fix is usually taken from those bands, and is only rough.", "Coordinates of k are in the reciprocal axes of the conventional cell."], "values": {"band_gap_eV": 2.85, "gap_type": "indirect, but nearly direct", "valence_top_at": "zone-boundary point k = (0.5, 0.5, 0)", "conduction_bottom_at": "near k = (0.5, 0, 0)", "least_direct_gap_eV": 2.87, "least_direct_gap_at": "near k = (0.5, 0, 0)", "band_gap_with_spin_orbit_eV": 2.84}, "structure": {"cell": {"a": 5.257, "b": 11.704, "c": 14.262}, "sites": [["Rb", "4c", 0, 0.0241, 0.25], ["Ge", "8f", 0, 0.3593, 0.0709], ["Cl", "4c", 0, 0.3116, 0.25], ["Cl", "8f", 0, 0.1414, 0.5637], ["Cl", "8f", 0, 0.4427, 0.6111]], "relaxed_in": "r²SCAN+rVV10", "starting_structure": "a calculated one from the Alexandria database"}, "ground_state": {"method": "r²SCAN+rVV10", "program": "dft", "energy_above_hull_meV_per_atom": 53, "band_gap_eV": 2.33, "magnetic_order": "none"}, "notes_on_the_results": {"notes": ["At their nearest, the two edges' k-points lie 0.27 Å⁻¹ apart.", "The gap with spin–orbit coupling is HSE06's, less the 0.01 eV that the coupling takes from the gap in r²SCAN on this structure."]}, "run_times": {"this_property": ["HSE06 single point with band energies (16 atoms, 24 k-points, bands at 3 k-points): 54 s on 16 vCPUs (Intel Xeon).", "r²SCAN single point, 2 runs (16 atoms): 17 s (24 k-points) and 48 s (96 k-points) on 4 vCPUs (Intel Xeon).", "r²SCAN single point with band energies (16 atoms, 24 k-points, bands at 35 k-points): 14 s on 16 vCPUs (Intel Xeon).", "r²SCAN single point with band energies (16 atoms, 24 k-points, bands at 15 k-points): 30 s on 4 vCPUs (Intel Xeon).", "r²SCAN+SOC single point with band energies (16 atoms, 24 k-points, with a search for the band edges over many further k-points): 14 s on 16 vCPUs (Intel Xeon).", "Together these used 28 vCPU-minutes.", "Of these, the runs added for a study of the band edges with spin–orbit coupling (methods run: r²SCAN, r²SCAN+SOC) used 14 vCPU-minutes.", "A calculation may also rest on runs that weren't added for it."]}}